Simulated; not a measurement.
{"formula": "BaY2Si2O7F2", "space_group": "P-1", "property": "effective masses", "method": {"name": "r²SCAN without spin–orbit coupling or phonons, as the bare bands' conductivity masses, averaged over each edge's carriers at 300 K", "program": "The DFT code and BoltzTraP2 26.3.1", "known_error": "We have no test on bands as narrow as its holes', whose masses depend strongly on the functional, and whose real carriers often hop as small polarons, while in our tests the electrons' masses of 12 semiconductors were 8% off HSE06's."}, "notes": ["A carrier's mass is the harmonic mean over directions.", "The distance to the next band is the least at one k-point, among the states within 0.1 eV of the edge.", "A density-of-states mass gives the effective density of states at 300 K, and can lie under the conductivity mass where a band isn't parabolic.", "Values are capped at 50 mₑ. A heavier mass is only rough, and the interpolation's noise can make it far too light.", "Coordinates of k are in the reciprocal axes of the conventional cell.", "The remaining notes are on the crystal's structure and ground state.", "The gap in r²SCAN is typically 20 to 30% too narrow, by our tests."], "structure": {"cell": {"a": 5.168, "b": 6.842, "c": 11.744, "alpha": 92.96, "beta": 102.14, "gamma": 111.48}, "sites": [["Ba", "2i", 0.094, 0.3803, 0.2497], ["Y", "2i", 0.1729, 0.2017, 0.624], ["Y", "2i", 0.3166, 0.1948, 0.9559], ["Si", "2i", 0.2722, 0.9321, 0.218], ["Si", "2i", 0.372, 0.7516, 0.5656], ["O", "2i", 0.0215, 0.2737, 0.7909], ["O", "2i", 0.1272, 0.8534, 0.5558], ["O", "2i", 0.1722, 0.0587, 0.1168], ["O", "2i", 0.2942, 0.554, 0.6399], ["O", "2i", 0.3171, 0.0689, 0.3476], ["O", "2i", 0.4253, 0.7027, 0.4395], ["O", "2i", 0.448, 0.1183, 0.7846], ["F", "2i", 0.2862, 0.8261, 0.9457], ["F", "2i", 0.346, 0.4817, 0.0705]], "relaxed_in": "r²SCAN", "starting_structure": "a measured one from the Crystallography Open Database"}, "values": {"electron_mass_mₑ": 1.1, "electron_masses_by_direction_mₑ": {"at 24° from the normal to the ac plane": 0.67, "at 25° from a": 1.2, "at 7° from the normal to the ab plane": 3.0}, "electron_density_of_states_mass_mₑ": 1.0, "effective_density_of_conduction_states_at_300_K_per_cm3": 2.5e+19, "conduction_bottom_at": "Γ", "distance_to_the_next_conduction_band_eV": 0.25, "hole_mass_mₑ": 10, "hole_masses_by_direction_mₑ": {"at 4° from a": 5.7, "at 9° from the normal to the ac plane": 8.5, "normal to the ab plane": "over 50"}, "hole_density_of_states_mass_mₑ": 7.9, "effective_density_of_valence_states_at_300_K_per_cm3": 5.5e+20, "valence_top_at": "zone-boundary point k = (0, 0, 0.5)", "distance_to_the_next_valence_band_eV": 0.19}, "ground_state": {"method": "r²SCAN", "program": "dft", "energy_above_hull_meV_per_atom": 0, "magnetic_order": "none"}, "notes_on_the_results": {"notes": ["The valence band comes within 0.02 eV of its top at Γ too.", "Holes, whose edge lies at the zone-boundary point k = (0, 0, 0.5): 5.71 mₑ at 4° from a, 8.46 at 9° from the normal to the ac plane and 1100 normal to the ab plane, with a harmonic mean of 10.2. Their band comes within 0.02 eV of that edge at Γ, where the gap counts as direct. Their density-of-states mass, with all bands and valleys, is 7.86 mₑ. At the edge's own wavevector, the next band lies 0.48 eV lower. Among the states within 0.1 eV of the edge, that vertical distance falls to about 0.19 eV."]}, "run_times": {"this_property": ["r²SCAN single point with band energies, 5 runs (28 atoms, 30 k-points): from 14 s (bands at 74 k-points) to 49 s (bands at 320 k-points) on 16 vCPUs (AMD EPYC), summing to 2.6 min.", "BoltzTraP2, band interpolation and Boltzmann transport (28 atoms, 6 bands, 538 irreducible k-points): 7 s on 4 vCPUs (Intel Xeon).", "Together these used 42 vCPU-minutes."]}}